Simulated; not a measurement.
{"material": "amorphous SiO₂/largely crystalline HfO₂ with an oxide layer of 50% Mo and 50% Pm", "family": "dipole layers between amorphous silica and largely crystalline hafnia", "design": {"dopant": "Mo", "codopant": "Pm", "share": 50}, "added_cations_1e14_per_cm2": {"Mo": 3.63, "Pm": 3.63}, "method": "Learned potentials made this structure. NEP89 quenched the two films, and PET-MAD relaxed them, and then, with every mass set to 25 u, melted the middle of the stack at 5000 K, held it at 3200 K for 4.5 ps, cooled it to 1400 K in 9 ps and then to 100 K, and relaxed it. r²SCAN in our DFT code at 500 eV (PAW, Γ point, dipole correction) then relaxed it for up to 12 steps, towards 0.12 eV/Å. Atoms tagged 0 stayed where the potentials put them, and those tagged 2 moved as one body. The undoped stacks' and crystalline oxides' values were calculated beforehand in our DFT code, with the same PAW files. A threshold shift is the vacuum step of a blank, which is the same stack with a layer of HfO₂, less this stack's. The learned potential is poor for open 4f shells, so it melted La in place of Pm, and only the DFT relaxation tells the two apart. There Pm is trivalent, with its 4f electrons held in the core, so their levels are left out of the gap.", "check_against_measurements": "This method missed its check: for six elements, differences between mean shifts were 0.32 V off, where 0.25 was allowed and predicting no change gives 0.44. That supports a large change's direction, and not its size. The other quantities are unchecked. No measured shift was compared for Mo. No measured shift was compared for Pm.", "limits": "There is no silicon channel, gate metal or fixed charge, and the layer was put at the interface by hand. The potentials have no explicit long-range electrostatics. PET-MAD's energies favour large dipoles more than r²SCAN's do, so it probably exaggerates differences between layers. The slab's free faces can set its gap. The melt's height is fixed by an assumed volume for each oxide, which the added thickness mostly repeats.", "note": "This is one small glass. Its step scatters from glass to glass by 0.6 to 1.2 V, depending on the layer, so only the mean of many is a prediction. A state's shares are as our DFT code divides it among the atoms, and another division would give other shares.", "caution": "Some of these results are doubtful; see the notes after them.", "zero_of_the_shifts": "The blank only adds HfO₂ to HfO₂, which should shift nothing, yet its vacuum step lies 0.26 ± 0.05 V from that of the stack with no layer, for an unknown cause. So the zero of these shifts is unsure by about that much, and those from the blank were mostly more negative than the measured ones.", "threshold_shift_of_all_cells_V": {"mean": -0.366, "standard_error": 0.074, "cells": 124, "mean_from_the_stack_with_no_layer": -0.095}, "r2SCAN": {"vacuum_step_hafnia_less_silica_eV": -1.078, "slab_gap_eV": 2.864, "highest_filled_state_shares": {"O": 0.95, "Si": 0.0, "Hf": 0.04, "Pm": 0.0, "Mo": 0.0}, "lowest_empty_state_shares": {"O": 0.35, "Si": 0.0, "Hf": 0.0, "Pm": 0.03, "Mo": 0.61}, "threshold_shift_V": -0.152, "largest_force_left_eV_per_angstrom": 1.385, "dopants": {"Mo": {"effective_coordination_number": 3.89, "oxygen_bond_angstrom": 1.784, "share_of_its_oxygens_on_Si": 0.0, "share_of_its_oxygens_on_Hf": 0.33}, "Pm": {"effective_coordination_number": 5.78, "oxygen_bond_angstrom": 2.361, "share_of_its_oxygens_on_Si": 0.24, "share_of_its_oxygens_on_Hf": 0.38}}, "Si_O_Si_bridges": 46, "oxygens_on_one_Si": 4, "O_O_bonds": 0}, "structure_from_the_learned_potentials": {"cell_angstrom": [10.5, 10.5, 30.0], "elements": "O Si O O Si Si O O O O O Si O Si O Si O O Si O O O O Si Si O Si O Si O Si O O O Si Si O O Si O O O Si O Si O Si Si Si O O O Si Si O O O Si O O O O O O O Si O O O O O O O O O Hf Hf O O O O O O O O Hf O O O O O O O Hf O O O O O O Hf Hf O O O O Hf O Hf Hf O O O Hf Hf O O O O Hf O O O Hf O Hf O O O Hf Hf Hf O Hf O Hf O Hf Hf Hf Hf O O Hf O O Pm Pm O O Mo O O O Pm Mo O O O O Pm O Mo O Mo O O O O O", "tags": "10000011001001100010110110111100101010111001000100110000111000100000101021221112222212211222121221111221111112211112122111212222222222111122111111111111111111111111111111", "positions_angstrom": [[8.407, 9.431, 9.563], [5.124, 1.172, 6.161], [5.323, 3.706, 8.499], [8.865, 1.651, 5.864], [7.66, 2.62, 6.382], [10.136, 1.412, 6.834], [7.751, 1.41, 12.423], [3.819, 0.45, 10.259], [8.237, 4.099, 6.13], [4.528, 6.225, 8.505], [0.221, 8.421, 12.246], [8.641, 9.618, 7.99], [7.549, 8.554, 5.139], [4.592, 1.517, 11.146], [3.562, 2.667, 11.587], [0.167, 6.698, 8.525], [8.772, 8.165, 7.288], [3.753, 8.69, 8.966], [2.894, 9.975, 9.384], [9.89, 0.076, 7.712], [1.455, 2.52, 9.919], [5.153, 0.937, 12.547], [0.75, 8.021, 7.728], [9.801, 7.322, 11.512], [1.8, 8.865, 12.061], [2.434, 0.303, 8.024], [7.348, 8.645, 10.509], [8.229, 7.67, 11.455], [2.42, 3.491, 10.81], [3.222, 4.484, 9.852], [5.025, 7.752, 8.549], [9.002, 6.321, 5.32], [5.911, 1.941, 10.268], [10.246, 2.674, 7.862], [9.27, 1.767, 12.0], [6.013, 2.256, 8.695], [10.258, 0.797, 12.753], [3.163, 4.462, 7.101], [10.391, 2.765, 9.49], [5.032, 7.094, 14.929], [6.601, 9.699, 11.449], [3.552, 1.296, 5.78], [1.809, 5.321, 6.799], [2.248, 10.097, 13.023], [9.44, 5.14, 6.348], [1.423, 5.681, 8.352], [2.34, 0.419, 6.414], [10.362, 4.454, 11.712], [8.935, 7.883, 5.68], [7.305, 10.165, 7.266], [1.862, 9.334, 10.479], [9.546, 3.313, 12.496], [4.047, 4.688, 8.493], [1.264, 8.144, 6.179], [5.156, 1.198, 7.798], [0.493, 4.634, 6.079], [6.234, 7.878, 9.631], [6.677, 0.262, 12.688], [10.051, 4.25, 10.111], [9.471, 5.82, 7.826], [0.996, 1.225, 6.009], [10.416, 8.448, 5.276], [9.978, 5.904, 12.286], [2.024, 6.709, 5.933], [6.22, 2.295, 5.67], [6.49, 9.203, 6.218], [7.465, 2.416, 7.986], [5.609, 8.139, 7.073], [10.336, 7.129, 10.007], [2.268, 9.375, 5.892], [9.457, 1.748, 10.356], [5.518, 10.246, 5.483], [4.394, 5.042, 24.811], [3.542, 6.663, 16.937], [6.879, 10.29, 23.044], [8.354, 3.291, 24.43], [9.324, 6.739, 20.731], [0.093, 7.074, 19.207], [3.047, 4.859, 20.488], [1.629, 3.288, 23.045], [4.396, 8.54, 24.808], [6.876, 3.292, 23.048], [9.601, 3.299, 22.843], [4.397, 1.54, 24.808], [5.358, 6.749, 19.238], [5.764, 5.042, 23.338], [4.354, 10.293, 22.851], [0.347, 6.047, 16.535], [0.273, 3.118, 19.176], [1.629, 6.787, 23.047], [1.954, 1.536, 24.858], [9.649, 1.543, 24.797], [0.168, 5.052, 21.127], [0.515, 5.038, 23.33], [2.959, 8.623, 21.149], [7.208, 8.542, 24.859], [1.953, 5.035, 24.86], [8.204, 1.514, 20.816], [5.411, 3.258, 19.189], [7.952, 3.363, 19.121], [1.288, 1.4, 19.294], [0.518, 8.537, 23.328], [4.35, 6.793, 22.852], [5.511, 5.029, 21.182], [7.909, 10.172, 19.007], [6.18, 5.433, 17.159], [6.794, 1.653, 19.353], [7.88, 6.734, 19.138], [6.768, 8.399, 19.403], [0.519, 1.537, 23.327], [7.209, 1.54, 24.858], [7.33, 1.333, 17.28], [0.672, 8.235, 15.048], [9.281, 10.258, 20.782], [4.203, 3.281, 20.785], [1.954, 8.539, 24.858], [9.329, 8.729, 17.31], [6.878, 6.79, 23.048], [1.631, 10.288, 23.042], [3.832, 0.406, 17.416], [8.181, 8.52, 20.924], [5.497, 8.685, 21.006], [9.647, 5.043, 24.804], [9.409, 3.327, 20.697], [9.649, 8.539, 24.799], [8.355, 6.789, 24.432], [4.349, 3.296, 22.853], [9.602, 6.792, 22.843], [7.207, 5.04, 24.861], [3.099, 3.287, 24.437], [8.355, 10.289, 24.428], [5.766, 1.54, 23.336], [9.605, 10.291, 22.843], [3.101, 10.287, 24.434], [0.192, 8.541, 21.296], [6.733, 5.015, 19.457], [5.501, 1.482, 21.175], [3.997, 6.741, 20.702], [3.101, 6.787, 24.437], [5.767, 8.541, 23.336], [4.112, 10.317, 20.708], [0.225, 1.503, 21.195], [6.053, 8.399, 17.33], [1.464, 8.54, 19.738], [2.947, 1.673, 20.504], [2.45, 4.286, 16.724], [2.49, 6.322, 14.766], [1.386, 5.181, 18.74], [8.162, 5.022, 20.946], [2.396, 1.741, 17.609], [3.192, 3.087, 15.658], [8.568, 7.01, 15.153], [3.742, 4.276, 14.467], [5.245, 0.151, 18.95], [4.359, 9.348, 13.969], [8.685, 0.171, 17.074], [2.739, 10.061, 19.016], [1.942, 2.226, 14.796], [6.516, 9.976, 14.046], [10.159, 1.078, 17.213], [0.673, 0.23, 14.634], [4.53, 1.956, 16.163], [5.28, 6.876, 16.705], [2.668, 7.048, 19.24], [9.893, 7.492, 16.082], [2.739, 7.669, 12.729], [8.758, 10.332, 15.378], [0.186, 10.19, 19.326], [1.49, 4.287, 11.891], [3.32, 9.758, 15.953]]}, "structure_after_r2SCAN": {"cell_angstrom": [10.5, 10.5, 30.0], "elements": "O Si O O Si Si O O O O O Si O Si O Si O O Si O O O O Si Si O Si O Si O Si O O O Si Si O O Si O O O Si O Si O Si Si Si O O O Si Si O O O Si O O O O O O O Si O O O O O O O O O Hf Hf O O O O O O O O Hf O O O O O O O Hf O O O O O O Hf Hf O O O O Hf O Hf Hf O O O Hf Hf O O O O Hf O O O Hf O Hf O O O Hf Hf Hf O Hf O Hf O Hf Hf Hf Hf O O Hf O O Pm Pm O O Mo O O O Pm Mo O O O O Pm O Mo O Mo O O O O O", "tags": "10000011001001100010110110111100101010111001000100110000111000100000101021221112222212211222121221111221111112211112122111212222222222111122111111111111111111111111111111", "positions_angstrom": [[8.378, 9.432, 9.568], [5.124, 1.172, 6.161], [5.323, 3.706, 8.499], [8.865, 1.651, 5.864], [7.66, 2.62, 6.382], [10.136, 1.412, 6.834], [7.833, 1.298, 12.467], [3.811, 0.366, 10.309], [8.237, 4.099, 6.13], [4.528, 6.225, 8.505], [0.14, 8.457, 12.205], [8.641, 9.618, 7.99], [7.549, 8.554, 5.139], [4.603, 1.472, 11.145], [3.574, 2.63, 11.568], [0.167, 6.698, 8.525], [8.772, 8.165, 7.288], [3.753, 8.69, 8.966], [2.872, 9.97, 9.356], [9.89, 0.076, 7.712], [1.434, 2.498, 9.935], [5.189, 0.901, 12.533], [0.75, 8.021, 7.728], [9.772, 7.295, 11.5], [1.702, 8.85, 11.857], [2.434, 0.303, 8.024], [7.342, 8.625, 10.517], [8.189, 7.574, 11.415], [2.42, 3.457, 10.81], [3.211, 4.458, 9.843], [5.025, 7.752, 8.549], [9.002, 6.321, 5.32], [5.908, 1.9, 10.255], [10.246, 2.674, 7.862], [9.311, 1.747, 11.953], [6.013, 2.256, 8.695], [10.479, 0.821, 12.462], [3.163, 4.462, 7.101], [10.378, 2.778, 9.486], [4.822, 6.893, 14.286], [6.589, 9.608, 11.538], [3.552, 1.296, 5.78], [1.809, 5.321, 6.799], [2.311, 9.998, 12.815], [9.44, 5.14, 6.348], [1.423, 5.681, 8.352], [2.34, 0.419, 6.414], [10.374, 4.432, 11.716], [8.935, 7.883, 5.68], [7.305, 10.165, 7.266], [1.711, 9.356, 10.303], [9.512, 3.308, 12.464], [4.047, 4.688, 8.493], [1.264, 8.144, 6.179], [5.156, 1.198, 7.798], [0.493, 4.634, 6.079], [6.208, 7.882, 9.647], [6.702, 0.22, 12.771], [10.088, 4.274, 10.108], [9.471, 5.82, 7.826], [0.996, 1.225, 6.009], [10.416, 8.448, 5.276], [10.045, 5.901, 12.292], [2.024, 6.709, 5.933], [6.22, 2.295, 5.67], [6.49, 9.203, 6.218], [7.465, 2.416, 7.986], [5.609, 8.139, 7.073], [10.326, 7.125, 10.002], [2.268, 9.375, 5.892], [9.359, 1.803, 10.288], [5.518, 10.246, 5.483], [4.128, 4.847, 23.989], [3.329, 6.288, 16.3], [6.612, 10.095, 22.222], [8.087, 3.096, 23.609], [9.054, 6.568, 19.881], [-0.242, 6.959, 18.092], [2.772, 4.67, 19.803], [1.362, 3.092, 22.223], [4.13, 8.344, 23.986], [6.609, 3.097, 22.226], [9.334, 3.104, 22.021], [4.13, 1.346, 23.986], [5.106, 6.564, 18.425], [5.497, 4.847, 22.516], [4.087, 10.098, 22.029], [0.566, 5.79, 15.892], [0.053, 2.939, 18.376], [1.362, 6.592, 22.225], [1.688, 1.34, 24.036], [9.382, 1.348, 23.975], [-0.072, 4.939, 20.231], [0.248, 4.843, 22.508], [2.709, 8.417, 20.406], [6.942, 8.347, 24.037], [1.687, 4.84, 24.038], [7.954, 1.393, 20.098], [5.185, 3.076, 18.395], [7.726, 3.178, 18.323], [1.002, 1.204, 18.362], [0.252, 8.342, 22.506], [4.083, 6.598, 22.031], [5.257, 4.842, 20.368], [7.633, 10.106, 18.384], [6.055, 5.22, 16.441], [6.578, 1.466, 18.594], [7.625, 6.562, 18.343], [6.545, 8.289, 18.628], [0.252, 1.342, 22.505], [6.942, 1.345, 24.036], [7.013, 1.078, 16.497], [0.572, 8.282, 15.112], [9.037, 10.112, 19.97], [3.932, 3.08, 19.948], [1.688, 8.344, 24.037], [8.732, 8.681, 16.689], [6.611, 6.595, 22.227], [1.364, 10.093, 22.22], [3.747, -0.018, 16.646], [7.953, 8.328, 20.131], [5.251, 8.466, 20.229], [9.38, 4.848, 23.982], [9.155, 3.132, 19.873], [9.382, 8.344, 23.977], [8.088, 6.594, 23.61], [4.082, 3.101, 22.031], [9.335, 6.597, 22.021], [6.94, 4.845, 24.039], [2.833, 3.092, 23.615], [8.088, 10.094, 23.607], [5.499, 1.345, 22.515], [9.338, 10.096, 22.021], [2.834, 10.092, 23.612], [-0.052, 8.236, 20.444], [6.488, 4.825, 18.656], [5.225, 1.296, 20.371], [3.767, 6.528, 19.92], [2.834, 6.592, 23.615], [5.5, 8.346, 22.514], [3.879, 10.1, 19.913], [-0.026, 1.316, 20.356], [5.762, 8.21, 16.611], [1.28, 8.348, 18.954], [2.712, 1.485, 19.516], [2.486, 3.579, 16.841], [2.289, 6.267, 14.262], [1.151, 4.961, 18.096], [7.919, 4.849, 20.148], [2.026, 1.024, 16.575], [2.993, 2.874, 15.278], [8.712, 6.732, 14.939], [3.488, 4.33, 14.351], [5.091, -0.144, 18.228], [4.394, 9.059, 13.375], [8.432, -0.0, 16.26], [2.618, 9.73, 18.239], [1.687, 2.299, 14.291], [6.414, 9.909, 14.098], [9.833, 0.916, 16.721], [0.753, 0.184, 14.406], [4.307, 1.615, 15.49], [5.057, 6.624, 16.069], [2.387, 6.8, 18.511], [9.908, 7.259, 15.971], [2.628, 7.57, 12.327], [8.883, 10.352, 14.614], [0.02, 9.966, 18.586], [1.511, 4.273, 11.909], [3.331, 9.212, 15.292]]}, "notes_on_the_results": {"known_limit": "Where our DFT code holds a lanthanide's 4f shell in the core, it uses pslibrary's PAW files with an added f projector. That projector was set by agreement with VASP, so a repeat in VASP isn't wholly independent. "}, "run_times": ["melt and quench of 2 cells with the learned potential PET-MAD, 64 runs (170 atoms): 2,472 to 7,018 s each on 4 vCPUs (AMD EPYC, Intel Xeon).", "r²SCAN relaxation in our DFT code, 126 runs (170 atoms): 130 to 1,284 s each on 16 vCPUs (AMD EPYC, Intel Xeon).", "HSE06 single point in our DFT code, 4 runs (170 atoms): 498 to 1,972 s each on 16 vCPUs (AMD EPYC, Intel Xeon)."]}